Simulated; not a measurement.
{"formula": "MgBr2·2H2O", "space_group": "C2/m", "property": "effective masses", "method": {"name": "r²SCAN+rVV10 without spin–orbit coupling or phonons, as the bare bands' conductivity masses, averaged over each edge's carriers at 300 K", "program": "The DFT code and BoltzTraP2 26.3.1", "known_error": "In our tests against HSE06 with spin–orbit coupling, r²SCAN's mean masses were 8% off for the electrons of 12 semiconductors and 13% off for the holes of nine, which were mostly too light."}, "notes": ["A carrier's mass is the harmonic mean over directions.", "The distance to the next band is the least at one k-point, among the states within 0.1 eV of the edge.", "Values are capped at 50 mₑ. A heavier mass is only rough, and the interpolation's noise can make it far too light.", "The remaining notes are on the crystal's structure and ground state.", "The gap in r²SCAN+rVV10 is typically 20 to 30% too narrow, by our tests."], "structure": {"cell": {"a": 7.631, "b": 8.664, "c": 3.847, "beta": 98.45}, "sites": [["Mg", "2a", 0, 0, 0], ["O", "4g", 0, 0.2323, 0], ["H", "8j", 0.0793, 0.2993, 0.154], ["Br", "4i", 0.2496, 0, 0.556]], "relaxed_in": "r²SCAN+rVV10", "starting_structure": "a calculated one, made by putting other elements into a structure from the Materials Project or the Crystallography Open Database and relaxing it with the learned potential PET-OMat"}, "values": {"electron_mass_mₑ": 0.35, "electron_masses_by_direction_mₑ": {"at 19° from [101]": 0.33, "along b": 0.35, "at 18° from [10−1]": 0.38}, "electron_density_of_states_mass_mₑ": 0.35, "effective_density_of_conduction_states_at_300_K_per_cm3": 5.2e+18, "conduction_bottom_at": "Γ", "distance_to_the_next_conduction_band_eV": 1.64, "hole_mass_mₑ": 1.5, "hole_masses_by_direction_mₑ": {"at 12° from [10−1]": 0.8, "at 25° from [101]": 1.5, "along b": "over 50"}, "hole_density_of_states_mass_mₑ": 4.0, "effective_density_of_valence_states_at_300_K_per_cm3": 2e+20, "valence_top_at": "Γ", "distance_to_the_next_valence_band_eV": 0.08}, "ground_state": {"method": "r²SCAN+rVV10", "program": "dft", "energy_above_hull_meV_per_atom": 0, "magnetic_order": "none"}, "notes_on_the_results": {"notes": ["Holes, whose edge lies at Γ: 0.80 mₑ at 12° from [10−1], 1.49 at 25° from [101] and 91 along b, with a harmonic mean of 1.55. Their density-of-states mass, with all bands and valleys, is 4.00 mₑ. At the edge's own wavevector, the next band lies 0.16 eV lower. Among the states within 0.1 eV of the edge, that vertical distance falls to about 0.08 eV."]}, "run_times": {"this_property": ["r²SCAN+rVV10 single point with band energies, 5 runs (9 atoms, 72 k-points): from 5 s (bands at 116 k-points) to 9 s (bands at 293 k-points) on 16 vCPUs (AMD EPYC), summing to 30 s.", "r²SCAN+rVV10 single point with band energies (9 atoms, 72 k-points, bands at 1 k-point): 6 s on 4 vCPUs (AMD EPYC).", "BoltzTraP2, band interpolation and Boltzmann transport (9 atoms, 5 bands, 637 irreducible k-points): 10 s on 4 vCPUs (AMD EPYC).", "Together these used 9.1 vCPU-minutes."]}}